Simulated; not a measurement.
{"material": "amorphous Sb₃₃Ge₇S₅₀Se₁₀", "nominal_atomic_percent": {"Ge": 7.0, "S": 50.0, "Sb": 33.0, "Se": 10.0}, "how_its_cells_were_made": "A learned potential (a NEP) cooled 6 melts of about 100 atoms (starting temperature 1200 K) at 0.7 K/ps, under 0.3 GPa, and another, PET-MAD, annealed them. VASP, in r²SCAN+rVV10 without spin, then relaxed each glass's atoms and volume at 0 K. The melts were cooled under a load, which was chosen to bring six trial glasses near their measured densities. So fast a quench leaves more disorder than a real glass has, and the composition may really crystallise or unmix.", "cell": "Number 4 of 6. One cell's values scatter about the glass's.", "atoms_in_the_cell": {"Ge": 7, "S": 51, "Sb": 34, "Se": 10}, "structure": {"method": "A learned potential's quench, last relaxed in r²SCAN+rVV10 by our DFT code.", "cubic_cell_side_angstrom": 14.209, "positions_angstrom": {"Ge": [[2.61, 9.67, 7.97], [11.17, 0.15, 5.87], [2.04, 5.9, 0.79], [11.59, 11.5, 13.31], [1.64, 13.33, 14.02], [1.58, 1.44, 11.26], [5.9, 14.2, 4.6]], "S": [[7.26, 8.61, 10.99], [10.09, 4.62, 4.0], [6.34, 7.38, 7.44], [2.91, 10.38, 5.91], [0.07, 8.14, 2.89], [2.06, 14.0, 4.91], [12.67, 11.32, 1.08], [2.94, 2.91, 10.28], [1.34, 4.82, 2.6], [12.09, 1.55, 4.36], [0.9, 10.74, 9.02], [4.54, 6.1, 4.78], [12.73, 5.32, 9.02], [0.35, 11.56, 3.61], [4.85, 10.09, 12.88], [12.4, 3.22, 1.31], [7.7, 1.16, 3.91], [2.96, 0.44, 12.74], [10.8, 0.25, 0.86], [5.26, 0.61, 6.65], [7.43, 0.3, 0.24], [10.4, 2.42, 11.47], [9.87, 1.64, 6.94], [0.71, 11.94, 12.54], [1.9, 8.7, 11.78], [2.87, 12.01, 1.1], [6.97, 1.27, 10.59], [14.04, 2.28, 7.1], [0.07, 2.84, 12.11], [12.63, 13.49, 7.37], [4.54, 0.39, 2.89], [9.5, 5.25, 7.46], [6.52, 8.78, 3.94], [9.89, 8.66, 5.4], [6.19, 5.53, 1.73], [3.22, 7.67, 1.04], [2.84, 3.19, 5.53], [13.61, 9.14, 6.13], [6.53, 12.09, 4.91], [7.66, 7.95, 0.1], [6.45, 11.12, 1.37], [9.42, 11.28, 13.69], [6.72, 12.21, 10.62], [8.12, 10.77, 7.77], [8.98, 4.06, 0.39], [12.53, 9.62, 12.39], [9.79, 5.95, 11.52], [9.87, 13.46, 9.61], [0.75, 14.15, 9.86], [3.15, 4.42, 13.66], [13.88, 5.45, 5.48]], "Sb": [[11.5, 6.76, 7.35], [8.6, 10.68, 10.18], [9.61, 0.06, 11.96], [0.96, 12.04, 5.92], [7.35, 6.55, 9.51], [1.72, 4.64, 11.63], [10.17, 2.75, 2.27], [5.15, 10.74, 3.43], [4.45, 4.36, 2.98], [3.3, 10.8, 11.15], [5.0, 12.29, 14.0], [0.12, 8.57, 9.93], [0.48, 4.6, 7.66], [8.79, 9.49, 3.34], [6.36, 4.05, 12.39], [10.97, 4.65, 13.32], [13.15, 5.51, 2.12], [7.54, 13.77, 8.86], [7.63, 5.96, 5.84], [4.35, 4.74, 6.81], [8.31, 3.31, 10.38], [12.68, 13.58, 2.27], [10.45, 10.51, 7.01], [12.94, 1.14, 8.98], [11.21, 3.49, 5.89], [6.27, 1.97, 2.07], [1.06, 7.52, 5.11], [12.78, 9.82, 3.89], [8.87, 6.81, 2.01], [9.51, 8.13, 12.56], [2.83, 1.1, 6.83], [0.47, 9.79, 13.75], [5.5, 6.58, 13.81], [8.82, 13.02, 1.49]], "Se": [[11.03, 7.21, 0.57], [4.59, 9.72, 9.18], [10.26, 12.5, 4.8], [12.12, 13.39, 12.02], [10.88, 8.59, 9.06], [1.84, 7.42, 8.22], [5.22, 5.32, 10.38], [6.67, 3.64, 6.5], [0.31, 0.68, 0.93], [14.11, 6.27, 13.94]]}}, "density": {"method": "The volume that VASP's r²SCAN+rVV10 gave after the learned potential's quench.", "known_error": "It was about 4% under the measured density in 32 chalcogenide glasses and films.", "g_per_cm3": 4.09}, "thermal_conductivity": {"method": "Calculated by the harmonic theory of Allen and Feldman, in r²SCAN+rVV10 without spin, by our plane-wave PAW DFT code. That relaxed the cell's atoms again at its volume, to 0.003 eV/Å, and found its force constants by perturbation theory, at 300 eV and Γ. They were interpolated to 4×4×4 wavevectors, with the long-ranged forces of the Born charges. A mode's diffusivity sums its couplings to the others by the heat flux, and we gave that sum's delta function a Gaussian's standard deviation of 0.45 meV, which is four spacings of the lower half of the modes. The modes have Bose–Einstein statistics, and the structure is frozen at every temperature. Anharmonicity, the long free paths of sound waves, any electrons' heat and a film's interfaces are left out.", "known_error": "It usually reads low, and it failed its check on changes. For about 35 chalcogenide glasses and films at room temperature, it gave a median of about 0.75 of the measured value, and 0.6 to 1.15 for eight in ten. Most bulk selenides read about 0.7, as did Ge₂Sb₂Te₅, the best-measured film, while one laboratory's films and two Te-rich glasses mostly read high. It followed the changes among bulk Ge–Ga–Se glasses, but among like tellurides it did worse than assuming none. Other temperatures are unchecked, and many such glasses soften or crystallise below 600 K.", "at_300_k_w_per_m_k": 0.194, "along_x_y_and_z_at_300_k_w_per_m_k": [0.178, 0.216, 0.19], "by_temperature_w_per_m_k": {"100 K": 0.16, "150 K": 0.178, "200 K": 0.187, "250 K": 0.191, "300 K": 0.194, "400 K": 0.197, "500 K": 0.199, "600 K": 0.2}}, "dielectric_response": {"method": "Perturbation theory in r²SCAN+rVV10 by our DFT code, on one shifted k-point, with the ions' part from the harmonic modes at Γ. One soft mode can dominate that part in a cell.", "known_error": "These weren't checked against measurements, and defect levels in a quenched cell's gap can inflate them. In 99 chalcogenide cells the electronic constant was a median 6% above that of a method in VASP, and the static one 9%. In this cell, the program warned that the k-points may be too few for this response.", "electronic_dielectric_constant": 8.57, "static_dielectric_constant": 24.7, "mean_born_charges_e": {"Ge": 2.84, "S": -2.06, "Sb": 3.03, "Se": -1.79}}, "run_times": ["r²SCAN+rVV10 relaxation, perturbation theory with a field and Allen–Feldman sums in our DFT code (102 atoms): 730 s on 16 vCPUs (AMD EPYC)."]}